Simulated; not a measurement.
{"formula": "SrP2", "space_group": "P2_1/c", "property": "point defect", "of": {"defect": "Sr vacancy", "site": ["Sr", "2a", 0, 0, 0]}, "method": {"name": "r²SCAN supercell at one k-point, searched from several starting structures in PBEsol, corrected for its size, and set against HSE06's band edges", "program": "VASP 6.6.1, with our DFT code for the band edges and the permittivity, and pydefect 0.10.1 for the correction", "known_error": "This sort of defect wasn't checked systematically, but donors' levels deeper than 0.1 eV were 0.4 eV from measured ones on average, and anion vacancies' 0.6 eV; formation energies were 0.5 eV off for Schottky and Frenkel pairs, nearly all in halides, and a like calculation of neutral oxygen vacancies was 0.8 eV off."}, "notes": ["Charges from +2 to −2 were calculated, in a supercell of 54 atoms whose images lie 9.9 Å apart. There, at one mean-value k-point, away from Γ, VASP relaxed twelve defect structures with PBEsol, and then, with r²SCAN, the best at each charge that the defect held. A relaxation stops, often at its first step in the second functional, once it is predicted to gain under 4 meV more in the first or 8 meV in the second, and that gain is counted. One that runs out of steps may have up to 50 meV left. The size correction (after Kumagai and Oba) uses a static permittivity of 13.2 to 17.2 by axis. Of two sites it is on the one that is lowest at a charge of 0, by 0.19 eV in PBEsol. Its other charges were started only there, and on another site its levels may differ.", "Two or more of the vacancy's holes can bond the anions around it in many ways, and the search began from few of those. In our tests on cations' vacancies a wider one lowered some states by over 1 eV, and changed the stable charges of 25 of 38, mostly by adding a positive one low in the gap. So at the charges that hold that many holes the energy may be too high, and a stable charge or a level may be missing or wrong. Whether a charge more positive than −1 is stable isn't known, since that turns on an energy that this method can't give."], "caution": "Some of these results are doubtful; see the notes after them.", "values": {"host_band_gap_eV": 1.45, "stable_charges": [-1, -2], "further_charges_may_be_stable": true, "transition_levels": [{"charges": "-1/-2", "above_valence_band_eV": null, "below_conduction_band_eV": null}], "formation_energy_with_fermi_level_at_valence_band_top_eV": {"-1": null, "-2": 2.69}, "formation_energy_with_fermi_level_in_mid_gap_eV": 1.24, "growth_for_these_energies": {"favours_the_defect": "most", "chemical_potentials_from_elements_at_0_K_eV": {"Sr": -2.32}, "in_equilibrium_with": ["solid SrP₃ from the Materials Project"]}, "opposite_growth": {"chemical_potentials_from_elements_at_0_K_eV": {"Sr": -2.3}, "in_equilibrium_with": ["solid Sr₃P₄ from the Materials Project"], "adds_to_formation_energy_eV": 0.02}}, "structure": {"cell": {"a": 6.152, "b": 11.947, "c": 7.499, "beta": 126.8}, "sites": [["Sr", "2a", 0, 0, 0], ["Sr", "4e", 0.2907, 0.1667, 0.6869], ["P", "4e", 0.1609, 0.6932, 0.3326], ["P", "4e", 0.2912, 0.6319, 0.9345], ["P", "4e", 0.4309, 0.6017, 0.2831]], "relaxed_in": "r²SCAN", "starting_structure": "a calculated one from the Materials Project"}, "ground_state": {"method": "r²SCAN", "program": "our DFT code", "energy_above_hull_meV_per_atom": 0, "magnetic_order": "none"}, "notes_on_the_results": {"notes": ["Aligned by the mean electrostatic potential, HSE06's valence-band top lies 0.29 eV below r²SCAN's, and its conduction-band bottom 0.11 eV above r²SCAN's, whose gap is 1.05 eV with the supercell's settings. Unless it is said below, a deep level stays put while those edges move, so its depth changes by that edge's shift.", "The level (−1/−2) isn't settled: at a charge of −1, its hole might trap itself in so polar a crystal, and no distortion that would trap it was calculated. It isn't known whether the defect can turn positive.", "At a charge of −2, its 6 nearest P (at first 3.05 to 3.09 Å away) move by under 0.05 Å on average.", "These further numbers aren't settled. With a calculated band mass of 0.71 free-electron masses, a hydrogen-like model would bind the hole at a charge of −1 by roughly 0.17 eV.", "These numbers aren't settled, and are only for information. With the Fermi level at the valence-band top, the formation energy came out at 2.48 eV or less at a charge of 0 and 2.52 eV or less at −1. A bound isn't a run's energy, but that of the next charge with a weakly bound carrier added.", "With the Fermi level less than 0.10 eV below the conduction-band bottom its energy is below zero, so it would form until it had pushed the Fermi level back.", "The remaining notes are on the crystal's structure and ground state.", "At its size, the gap in r²SCAN is typically 20 to 40% too narrow, by our tests, and can be under half the real one."]}, "run_times": {"this_property": ["Our DFT code, r²SCAN single point (18 atoms, 20 k-points): 11 s on 4 vCPUs (AMD EPYC).", "Our DFT code, HSE06 single point with band energies (18 atoms, 40 k-points, bands at 5 k-points): 1.8 min on 32 vCPUs (AMD EPYC).", "Our DFT code, r²SCAN single point with band energies (18 atoms, 48 k-points, bands at 4 k-points): 16 s on 4 vCPUs (AMD EPYC).", "Our DFT code, r²SCAN DFPT Γ-point phonons, permittivity and Born charges with their ground state (18 atoms, 60 k-points, further k-points of its own for the field's response): 1.9 min on 16 vCPUs (AMD EPYC).", "pydefect, finite-size charge corrections, 9 runs: 2 to 3 s each on 4 vCPUs (AMD EPYC), summing to 26 s.", "Its runs, timed or not, include those on the perfect crystal, and any on an element, but not those behind its hull of competing phases."]}}